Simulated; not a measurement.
{"molecule": "TeH(NiPr2)", "what": "The cross section and rate for the ionisation of (diisopropylamido)hydridotellurium by electrons, with its polarisability, in the gas", "formula": "C6H15NTe", "ligands": {"NiPr2": "diisopropylamido"}, "about": "Each species is calculated as one molecule in vacuum, in its lowest form found. Molecules are chosen to fill series, and some have never been made.", "series": ["The ions of MH(NiPr2), in the gas", "The ions of Te(NiPr2)X, in the gas", "The ions of TeHX, in the gas"], "method": {"structure": "The lowest form found of the neutral, a singlet, from starts that the learned potential OrbMol-v2 proposed. It was relaxed in ωB97X-D3(BJ), in PySCF.", "cross_section": "The binary-encounter-Bethe (BEB) model of Kim and Rudd (Phys. Rev. A 50, 3954), a formula with no fitted constant, on the binding and kinetic energies of Hartree–Fock orbitals from PySCF 2.15.1. Those are in def2-TZVP. The level with the largest share (96%) of the orbital that ωB97X-D3(BJ)'s ion lacks is moved to ωB97M-V's vertical ionisation energy, as is any that lies above that, and the others keep Hartree–Fock's energies, which are often too deep. The rates depend strongly on those levels, so they're rougher than the peak. It's the total over all the ions that a collision gives, but leaves out excitation followed by autoionisation. Orbitals of like energies are listed together. Atoms beyond Ne have that basis uncontracted, and SBKJC core potentials, after Huo and Kim (Chem. Phys. Lett. 319, 576). Ionisation from those cores is left out.", "on_G₀W₀'s_levels": "The same sum, on ωB97X-D3(BJ)'s orbitals in that basis, with their binding energies from PySCF's G₀W₀ (density-fitted, by analytic continuation), and with no level moved. Each estimates a band of the photoelectron spectrum, without spin–orbit coupling, though beyond about 20 eV a real band often breaks up into satellites. Levels that DFT puts deeper than 40 eV only keep DFT's energies, and are marked so. A level's make-up is Löwdin's, in the free atoms' orbitals.", "dipole_and_polarisability": "ωB97M-V without its VV10 term, in PySCF, with all electrons in x2c-TZVPPall and diffuse functions. The polarisability is the electronic part alone, from the dipole in small static fields."}, "checks_against_measurements": ["On 13 measured peak cross sections of main-group molecules (etchants, CO2 and halides of Si, Ga, Ge and Sn), BEB on Hartree–Fock's levels is off by a mean of 1.54 Å² (20.6%), and it misses the limits that were set beforehand (20% in values, 50% in their differences, and 85% of those with the right sign). Its mean signed error is -9.8%, and its largest is 3.71 Å². Its differences between related molecules are 38% off, and 10 of the 11 that are clearly not zero have the right sign. On those 13, BEB on G₀W₀'s levels is off by 22.7%, and misses the limits too. On 7 more (alcohols, oxides of nitrogen and C2H2), which are too few to judge, the two are off by 12.5% and 20.6%, or 16.1% and 19.5% with a rough value for SiMe4.", "The rates, and the cross sections away from the peak, aren't checked.", "On 240 measured photoelectron bands up to 20 eV, of 50 small closed-shell molecules with no metal (matched in order), G₀W₀ is off by a mean of 0.24 eV (1.6%) and at most 1.0 eV, which passes the limit of 3% that was set beforehand. On 58 measured first bands of closed shells, many with heavy atoms, G₀W₀ is off by a mean of 0.15 eV (1.3%) and at most 0.5 eV, which passes the limit of 3% that was set beforehand. Radicals' aren't checked.", "On 16 measured polarisabilities (of hydrides, halides, three metallocenes and OsO4), ωB97M-V is off by a mean of 0.31 Å³ (3.6%), which passes the limit of 6% that was set beforehand, as do its trends. It had no case like this one, so this counts as unchecked."], "vertical_ionisation_energy_eV": {"ωB97M-V": 8.04, "PBE0-D3(BJ)": 7.87, "r²SCAN-D4": 7.77, "B2GP-PLYP-D3(BJ)": 8.02, "CCSD(T)": 8.11}, "Hartree–Fock_orbitals_[binding_eV,kinetic_eV,electrons]": [[8.2, 13.6, 2], [9.6, 43.4, 2, "moved to the ionisation energy"], [11.2, 23.9, 2], [12.4, 34.5, 2], [12.8, 25.7, 2], [12.9, 33.7, 2], [13.5, 34.4, 2], [13.6, 30.8, 2], [14.4, 27.8, 4], [14.8, 26.3, 2], [14.9, 29.6, 2], [15.4, 27.0, 2], [16.2, 27.9, 4], [17.1, 26.5, 2], [17.7, 27.1, 2], [19.6, 27.2, 2], [21.7, 37.7, 2], [22.9, 20.1, 2], [25.3, 34.9, 4], [26.9, 38.5, 2], [28.9, 36.0, 2], [32.8, 43.2, 2], [305.5, 435.9, 12], [423.2, 601.9, 2]], "BEB_cross_section_Å²": {"10 eV": 0.981, "12 eV": 2.05, "15 eV": 4.33, "20 eV": 9.51, "30 eV": 16.9, "50 eV": 22.7, "70 eV": 23.7, "100 eV": 22.8, "200 eV": 17.7, "500 eV": 10.2, "1000 eV": 6.15}, "its_peak": {"eV": 70, "Å²": 23.7}, "BEB_rate_coefficient_for_Maxwellian_electrons_m³_per_s": {"kT = 2 eV": {"value": 1.1e-15, "with_the_methods'_highest_and_lowest_ionisation_energies": [1.1e-15, 1.2e-15]}, "kT = 3 eV": {"value": 6.9e-15, "with_the_methods'_highest_and_lowest_ionisation_energies": [6.9e-15, 7.2e-15]}, "kT = 5 eV": {"value": 3.8e-14, "with_the_methods'_highest_and_lowest_ionisation_energies": [3.7e-14, 3.8e-14]}, "kT = 10 eV": {"value": 1.8e-13, "with_the_methods'_highest_and_lowest_ionisation_energies": [1.8e-13, 1.8e-13]}}, "on_G₀W₀'s_levels": {"G₀W₀_levels_[binding_eV,kinetic_eV,electrons,make-up]": [[8.0, 14.2, 2, "95% Te 5p"], [8.3, 45.4, 2, "67% N 2p"], [10.8, 25.2, 2, "42% Te 5p"], [11.6, 34.8, 2, "60% C 2p, 34% H 1s"], [12.0, 34.4, 2, "68% C 2p, 28% H 1s"], [12.1, 24.9, 2, "39% H 1s, 30% C 2p"], [12.6, 35.3, 2, "50% C 2p, 31% H 1s"], [12.7, 31.4, 2, "59% C 2p, 33% H 1s"], [13.6, 28.2, 4, "56% C 2p, 35% H 1s"], [13.8, 27.0, 2, "50% C 2p, 33% H 1s"], [13.9, 30.3, 2, "71% C 2p, 26% H 1s"], [14.3, 27.9, 2, "52% C 2p, 31% H 1s"], [14.9, 28.2, 4, "61% C 2p, 24% H 1s"], [15.8, 27.6, 2, "64% C 2p, 23% H 1s"], [16.3, 27.5, 2, "60% C 2p, 20% H 1s"], [17.7, 29.3, 2, "29% C 2p, 27% H 1s"], [19.3, 39.0, 2, "33% C 2s, 28% H 1s"], [20.3, 19.4, 2, "44% Te 5s"], [22.3, 35.8, 4, "48% C 2s, 33% H 1s"], [23.3, 38.4, 2, "39% C 2s, 21% H 1s"], [25.0, 36.8, 2, "60% C 2s, 20% H 1s"], [27.6, 43.4, 2, "38% N 2s, 31% C 2s"], [279.6, 435.5, 12, "99% C 1s", "DFT's"], [392.1, 601.4, 2, "100% N 1s", "DFT's"]], "BEB_cross_section_Å²": {"10 eV": 0.963, "12 eV": 2.1, "15 eV": 5.11, "20 eV": 11.1, "30 eV": 19.4, "50 eV": 25.4, "70 eV": 26.3, "100 eV": 25.1, "200 eV": 19.3, "500 eV": 11.1, "1000 eV": 6.65}, "its_peak": {"eV": 68, "Å²": 26.3}, "BEB_rate_coefficient_for_Maxwellian_electrons_m³_per_s": {"kT = 2 eV": 1.2e-15, "kT = 3 eV": 7.8e-15, "kT = 5 eV": 4.3e-14, "kT = 10 eV": 2e-13}, "agreement": "Its first level, at 8.04 eV, is within 1% of ωB97M-V's vertical ionisation energy without its spin–orbit shift. Its peak is 11% above that on Hartree–Fock's levels, and its rate at kT = 3 eV is 12% above theirs."}, "in_ωB97M-V": {"dipole_moment_D": 1.09, "mean_polarisability_Å³": 18.2}, "atoms_in_ωB97X-D3(BJ)_Å": "Te 0.000 0.000 0.000; H -1.326 -0.620 -0.802; C -0.954 1.118 3.110; C -1.310 -0.302 2.669; C -2.731 -0.357 2.099; N -0.267 -0.850 1.785; C 0.068 -2.276 1.936; C -0.767 -3.226 1.071; C 1.563 -2.510 1.717; H -1.679 1.485 3.855; H 0.052 1.143 3.554; H -0.971 1.811 2.254; H -1.282 -0.942 3.568; H -2.819 0.292 1.214; H -3.461 -0.004 2.846; H -3.014 -1.378 1.805; H -0.147 -2.505 2.994; H -1.844 -3.104 1.255; H -0.577 -3.042 0.001; H -0.503 -4.275 1.282; H 2.156 -1.843 2.361; H 1.828 -3.554 1.950; H 1.843 -2.317 0.669", "run_times": ["ωB97X-D3(BJ) relaxations of a neutral species, with its vibrations, and its single points in four functionals and with spin–orbit coupling, and its ions at that structure, its Hartree–Fock orbitals and its dipole in small fields, in PySCF (23 atoms): 1,850 s on 8 vCPUs (AMD EPYC).", "ωB97X-D3(BJ) single points of a neutral and its cation, with the neutral's Hartree–Fock orbitals and G0W0 levels, in PySCF (23 atoms): 338 s on 8 vCPUs (AMD EPYC)."]}